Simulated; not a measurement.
{"formula": "Ti3NTe", "space_group": "Cmcm", "property": "magnetic ground state among collinear orders", "method": {"name": "r²SCAN", "program": "dft", "known_error": "On metals with no moment on V to Ni or in an f shell in our tests, it told rightly whether a magnet has a net moment or is an antiferromagnet in 4 of 7, gave moments to 7 of 18 that have no magnetic order, and made weak magnets' moments several times too large. Its competing phases and elements may have used any of our builds. Put on one zero, their energies agreed within 0.13 meV per atom in nine of ten, but about one magnetic run in fifty ended in another state."}, "notes": ["The moments are spins alone, and a site's is that within a sphere whose radius is about 0.4 of its atom's shortest bond.", "A label such as Ti1 counts that element's sites, in the structure's order.", "The values with spin–orbit coupling rest on a further run, with no atom moved and the spins started along c. All the others leave it out."], "caution": "Some of these results are doubtful; see the notes after them.", "values": {"magnetic_order": "ferromagnetic", "kind_of_order_is_decided_in_this_method": false, "net_moment_μB_per_formula_unit": 0.36, "magnetisation_T": 0.056, "site_moments_μB": {"Ti1": 0.06, "Ti2": 0.09}, "spin_polarisation_at_fermi_level_percent": -16, "with_spin_orbit": {"net_spin_moment_μB_per_formula_unit": 0.38}, "without_it_on_the_same_k_points": {"net_spin_moment_μB_per_formula_unit": 0.39}, "list_of_orders": [{"order": "parallel spins", "energy_meV_per_magnetic_atom": -0.9}, {"order": "no moments", "energy_meV_per_magnetic_atom": 0}]}, "structure": {"cell": {"a": 3.366, "b": 11.129, "c": 8.025}, "sites": [["Ti", "4c", 0, 0.0379, 0.25], ["Ti", "8f", 0, 0.3861, 0.0495], ["N", "4a", 0, 0, 0], ["Te", "4c", 0, 0.7424, 0.25]], "relaxed_in": "r²SCAN", "starting_structure": "a calculated one from the Alexandria database"}, "ground_state": {"method": "r²SCAN", "program": "dft", "energy_above_hull_meV_per_atom": 120}, "notes_on_the_results": {"notes": ["By their coarse meshes of k-points, the list's energies can be several meV off.", "The polarisation is averaged over about 0.1 eV, and is negative since it favours the minority spin.", "The magnetic order is undecided, since the lowest states are too close to rank with confidence. One of them has no moments, and the values are for another. The pairs that N or Te bridges at over 140° are Ti–N–Ti at 4.10 Å (180°) and 4.29 Å (180°); and Ti–Te–Ti at 5.30 to 5.81 Å (141 to 144°). DFT often gives a metal weak moments that the real one lacks, so this one's may not be real.", "This is the lowest state found from eight collinear starts. The list's distances and energies, per Ti, are from rougher runs with fewer k-points, on the structure relaxed from parallel spins. With the two compared states relaxed and with the full k-points, the best other state lies 0.3 meV per Ti higher."]}}